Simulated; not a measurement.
{"material": "amorphous GeO₂ on InAlAs₂", "family": "amorphous insulators on silicon, germanium and other cubic channels", "design": {"channel": "InAlAs2", "host": "Ge", "guest": "Ge", "share": 0.1, "nitrogen": 0}, "what": "one periodic stack of amorphous GeO₂ and InAlAs₂(001), with two interfaces", "formula": "Al24In24As40Ge52O116", "method": "A stack is periodic, with two abrupt interfaces on InAlAs₂(001), and has no native oxide, interlayer, hydrogen or fixed charge. Both of the channel's faces end in Al and In. The insulator has just enough extra anions to take the electrons of the faces' cut bonds. The channel is an unstrained, ordered cell of eight atoms, and not a random alloy. The insulator was melted and quenched between the faces by the learned potential PET-MAD, with every mass set to 25 u, under restraints that keep the channel whole, its back bonds free of anions, the anions apart and the film unpolarised. Then r²SCAN relaxed it for up to about eight steps at one k-point, with the channel's inner planes held, and lined up the two sides by the potentials at their atoms. The insulator's edges are medians over 6 cells of the glass alone, which PET-MAD quenched and r²SCAN relaxed. They are from PBE0 with 1/ε∞ of exact exchange, in one snapshot of PET-MAD's zero-point and 300 K vibrations. The channel's edges are HSE06's at r²SCAN's lattice, with the valence edge raised as spin–orbit coupling raises r²SCAN's. The code is our DFT code, but for the channel's lattice and spin–orbit shift and the glass's ε∞, which are VASP's.", "check_against_measurements": {"summary": "This method failed its check, against internal photoemission from one group on 12 channels and photoemission from seven groups on silicon. Between channels, a change in the insulator's conduction edge over the channel's valence edge was 0.68 eV off (root mean square), where 0.5 was allowed and predicting no change gives 0.70. A change of insulator was 0.69 eV off for electrons, against 0.64, and 0.87 for holes, against 0.92. Without silica, both were about twice as far off as predicting no change. Against internal photoemission, the conduction edges of insulators other than silica lay 0.5 eV too low on silicon, on average, and 0.5 eV too high on germanium. Barriers for holes were 0.7 eV too high on average, and Al₂O₃'s and HfO₂'s on silicon 0.9 to 2.3 eV too high. Nine of the alloy channels weren't compared, SiGe among them. The channel's gap, which the barrier for electrons subtracts, is unchecked, as are the density, the permittivity and the bonds.", "properties": {}}, "caveats": ["The potential feels no long-range field, and it sets where the ions near the interface end up, and so the interface's dipole. Melting eight pairs again in r²SCAN moved their mean barriers by up to 0.7 eV, and the standard errors leave that out.", "A stack has a gap if r²SCAN gives it over 0.3 eV at its one k-point. The others are averaged in, and the mean is unsound if they are the majority.", "By our own rule, a cell is partly crystallised if its cations' strongest Bragg peak is over half a perfect crystal's. Glassy ones have 0.15 to 0.4 of it, and some lie between.", "The hybrid's gaps of these glasses can miss those of real films by about 2 eV either way. Silica's is 9.9 eV against a measured 8.9 (Afanas'ev and Stesmans, 2000)."], "this_stack": {"electron_barrier_ev": 0.769, "hole_barrier_ev": 4.515, "r2scan_gap_at_one_k_point_ev": 0.046}, "mean_of_all_stacks": {"electron_barrier_ev": 0.67, "hole_barrier_ev": 4.614, "percent_with_a_gap": 50.0}, "partly_crystallised": false, "strongest_bragg_peak_of_the_cations": 0.19, "mean_atom_of_the_channel_faces": {"bonds_to_insulator_anions": 2.188, "bonds_to_insulator_cations": 0.188, "bonds_along_the_face": 0.0, "share_with_under_four_bonds": 0.062}, "largest_force_left_ev_angstrom": 0.118, "quench_ps": 14.4, "structure_from_learned_potential": {"lattice_angstrom": [[11.771, 0.0, 0.0], [0.0, 11.771, 0.0], [0.0, 0.0, 35.079]], "sites_fractional": [["Al", 0.9906, 0.0817, 0.4294], ["In", 0.2595, 0.2474, 0.4114], ["Al", 0.008, 0.5111, 0.4079], ["In", 0.2355, 0.7413, 0.4133], ["Al", 0.5083, 0.0401, 0.4337], ["In", 0.7977, 0.2932, 0.4213], ["Al", 0.5029, 0.5193, 0.4236], ["In", 0.7148, 0.7241, 0.4182], ["As", 0.1207, 0.375, 0.3715], ["As", 0.405, 0.125, 0.3776], ["As", 0.1057, 0.89, 0.3808], ["As", 0.3887, 0.6267, 0.375], ["As", 0.6148, 0.3764, 0.3828], ["As", 0.8822, 0.1388, 0.3738], ["As", 0.6013, 0.8872, 0.3853], ["As", 0.8831, 0.644, 0.3741], ["Al", 0.002, 0.2517, 0.3328], ["In", 0.2517, 0.996, 0.3379], ["Al", 0.0079, 0.763, 0.3357], ["In", 0.2568, 0.5059, 0.3334], ["Al", 0.511, 0.2566, 0.3364], ["In", 0.7449, 0.9965, 0.3384], ["Al", 0.5011, 0.7565, 0.337], ["In", 0.7477, 0.5006, 0.3377], ["As", 0.1142, 0.125, 0.2936], ["As", 0.3858, 0.375, 0.2936], ["As", 0.1142, 0.625, 0.2936], ["As", 0.3858, 0.875, 0.2936], ["As", 0.6142, 0.125, 0.2936], ["As", 0.8858, 0.375, 0.2936], ["As", 0.6142, 0.625, 0.2936], ["As", 0.8858, 0.875, 0.2936], ["Al", 0.0, 0.0, 0.2517], ["In", 0.25, 0.25, 0.2517], ["Al", 0.0, 0.5, 0.2517], ["In", 0.25, 0.75, 0.2517], ["Al", 0.5, 0.0, 0.2517], ["In", 0.75, 0.25, 0.2517], ["Al", 0.5, 0.5, 0.2517], ["In", 0.75, 0.75, 0.2517], ["As", 0.1142, 0.375, 0.2097], ["As", 0.3858, 0.125, 0.2097], ["As", 0.1142, 0.875, 0.2097], ["As", 0.3858, 0.625, 0.2097], ["As", 0.6142, 0.375, 0.2097], ["As", 0.8858, 0.125, 0.2097], ["As", 0.6142, 0.875, 0.2097], ["As", 0.8858, 0.625, 0.2097], ["Al", 0.0, 0.25, 0.1678], ["In", 0.25, 0.0, 0.1678], ["Al", 0.0, 0.75, 0.1678], ["In", 0.25, 0.5, 0.1678], ["Al", 0.5, 0.25, 0.1678], ["In", 0.75, 0.0, 0.1678], ["Al", 0.5, 0.75, 0.1678], ["In", 0.75, 0.5, 0.1678], ["As", 0.1142, 0.125, 0.1258], ["As", 0.3858, 0.375, 0.1258], ["As", 0.1142, 0.625, 0.1258], ["As", 0.3858, 0.875, 0.1258], ["As", 0.6142, 0.125, 0.1258], ["As", 0.8858, 0.375, 0.1258], ["As", 0.6142, 0.625, 0.1258], ["As", 0.8858, 0.875, 0.1258], ["Al", 0.9985, 0.9994, 0.0829], ["In", 0.2492, 0.2481, 0.0817], ["Al", 0.0029, 0.4943, 0.0823], ["In", 0.2553, 0.7457, 0.0811], ["Al", 0.5007, 0.0005, 0.0859], ["In", 0.7538, 0.2487, 0.0805], ["Al", 0.5028, 0.4999, 0.0851], ["In", 0.7573, 0.7439, 0.0826], ["As", 0.1084, 0.3624, 0.0384], ["As", 0.3958, 0.1262, 0.044], ["As", 0.1209, 0.884, 0.0433], ["As", 0.3902, 0.6119, 0.0425], ["As", 0.6211, 0.389, 0.0435], ["As", 0.8921, 0.1216, 0.0367], ["As", 0.6125, 0.874, 0.0474], ["As", 0.9035, 0.6295, 0.0412], ["Al", 0.9775, 0.2658, 0.9882], ["In", 0.2781, 0.9883, 0.0018], ["Al", 0.0561, 0.7388, 0.9989], ["In", 0.2684, 0.4673, 0.0009], ["Al", 0.4918, 0.2716, 0.0038], ["In", 0.7416, 0.995, 0.0032], ["Al", 0.4831, 0.7633, 0.004], ["In", 0.7766, 0.4922, 0.0003], ["Ge", 0.6884, 0.5645, 0.5752], ["O", 0.043, 0.9681, 0.6106], ["Ge", 0.1151, 0.359, 0.826], ["O", 0.4903, 0.1651, 0.69], ["O", 0.1331, 0.4534, 0.7335], ["O", 0.0131, 0.2827, 0.8022], ["O", 0.4151, 0.7071, 0.6428], ["O", 0.4935, 0.4779, 0.901], ["Ge", 0.0891, 0.2386, 0.4746], ["O", 0.7822, 0.8237, 0.4872], ["O", 0.172, 0.8047, 0.9435], ["Ge", 0.009, 0.1067, 0.6249], ["Ge", 0.0969, 0.6058, 0.482], ["Ge", 0.3988, 0.1547, 0.7293], ["Ge", 0.6851, 0.7838, 0.7765], ["O", 0.8166, 0.859, 0.6407], ["O", 0.078, 0.6165, 0.9112], ["Ge", 0.0281, 0.2827, 0.5558], ["Ge", 0.6364, 0.1608, 0.6956], ["Ge", 0.9127, 0.9418, 0.7843], ["O", 0.9726, 0.9032, 0.5287], ["O", 0.5814, 0.46, 0.5088], ["O", 0.7082, 0.5393, 0.8669], ["O", 0.6889, 0.4118, 0.9405], ["Ge", 0.9231, 0.4272, 0.4849], ["O", 0.7918, 0.8803, 0.7625], ["O", 0.8281, 0.3558, 0.7266], ["Ge", 0.8984, 0.1991, 0.8156], ["Ge", 0.9035, 0.2382, 0.9061], ["O", 0.243, 0.2943, 0.8121], ["O", 0.3744, 0.8505, 0.996], ["O", 0.331, 0.497, 0.778], ["Ge", 0.8778, 0.9397, 0.4927], ["Ge", 0.1168, 0.4979, 0.6026], ["O", 0.2636, 0.3569, 0.6681], ["O", 0.2703, 0.14, 0.7043], ["O", 0.8938, 0.0871, 0.6553], ["O", 0.6568, 0.8333, 0.5665], ["O", 0.5016, 0.0036, 0.6048], ["O", 0.8053, 0.0594, 0.5092], ["O", 0.9412, 0.1997, 0.4582], ["Ge", 0.4205, 0.8896, 0.7555], ["Ge", 0.3024, 0.4233, 0.4881], ["O", 0.9186, 0.161, 0.8632], ["O", 0.9085, 0.9168, 0.8327], ["Ge", 0.4682, 0.3458, 0.8787], ["Ge", 0.236, 0.4112, 0.8974], ["O", 0.5405, 0.5506, 0.5819], ["O", 0.6159, 0.5993, 0.4369], ["O", 0.71, 0.7332, 0.8219], ["Ge", 0.6565, 0.2623, 0.9347], ["O", 0.7789, 0.1834, 0.9275], ["O", 0.9565, 0.5727, 0.4942], ["O", 0.495, 0.6065, 0.7175], ["Ge", 0.647, 0.6753, 0.862], ["Ge", 0.3654, 0.3587, 0.7943], ["Ge", 0.3368, 0.994, 0.5099], ["O", 0.2799, 0.9619, 0.6172], ["O", 0.6622, 0.1925, 0.7437], ["Ge", 0.1125, 0.8613, 0.5206], ["O", 0.252, 0.2912, 0.4704], ["Ge", 0.4731, 0.5103, 0.5387], ["Ge", 0.7685, 0.3818, 0.6815], ["Ge", 0.161, 0.8803, 0.6081], ["O", 0.843, 0.5773, 0.9354], ["O", 0.1646, 0.6804, 0.7604], ["O", 0.6812, 0.0259, 0.681], ["O", 0.6293, 0.4351, 0.7622], ["O", 0.1013, 0.199, 0.5226], ["O", 0.6469, 0.2322, 0.5279], ["O", 0.4964, 0.673, 0.8574], ["Ge", 0.7614, 0.7287, 0.6535], ["Ge", 0.1881, 0.5389, 0.7714], ["Ge", 0.7249, 0.3174, 0.7615], ["O", 0.3847, 0.8652, 0.5295], ["O", 0.111, 0.3603, 0.8761], ["O", 0.1192, 0.7511, 0.4873], ["Ge", 0.4238, 0.7576, 0.4973], ["O", 0.7776, 0.3739, 0.4818], ["Ge", 0.9126, 0.5506, 0.6375], ["Ge", 0.7773, 0.0028, 0.6439], ["Ge", 0.6807, 0.7755, 0.5208], ["O", 0.6832, 0.504, 0.6863], ["O", 0.8825, 0.6554, 0.6719], ["O", 0.7221, 0.9309, 0.9515], ["O", 0.9866, 0.5705, 0.5941], ["O", 0.7773, 0.285, 0.8063], ["O", 0.4107, 0.2811, 0.7548], ["O", 0.5005, 0.9076, 0.9192], ["O", 0.111, 0.5983, 0.4314], ["Ge", 0.2003, 0.6531, 0.9383], ["O", 0.1679, 0.7711, 0.6419], ["O", 0.3001, 0.9309, 0.8821], ["Ge", 0.2731, 0.6656, 0.6424], ["O", 0.3353, 0.2994, 0.8954], ["O", 0.2056, 0.5292, 0.5033], ["Ge", 0.1961, 0.932, 0.9176], ["O", 0.5816, 0.0157, 0.5282], ["O", 0.9508, 0.7607, 0.9654], ["O", 0.8712, 0.3593, 0.9875], ["O", 0.8957, 0.0897, 0.7814], ["O", 0.4333, 0.0375, 0.7571], ["O", 0.0068, 0.2246, 0.9412], ["O", 0.7084, 0.6676, 0.7456], ["Ge", 0.6157, 0.9759, 0.575], ["O", 0.3417, 0.1864, 0.6217], ["O", 0.371, 0.4037, 0.5327], ["O", 0.3425, 0.6734, 0.9215], ["O", 0.0676, 0.9495, 0.8918], ["O", 0.9293, 0.3666, 0.5327], ["Ge", 0.0095, 0.8506, 0.861], ["O", 0.9614, 0.19, 0.587], ["O", 0.1909, 0.9723, 0.5008], ["O", 0.2922, 0.5157, 0.8648], ["O", 0.3874, 0.3523, 0.9861], ["O", 0.4191, 0.8372, 0.7083], ["O", 0.7254, 0.64, 0.5342], ["O", 0.2937, 0.8656, 0.7806], ["O", 0.6945, 0.2638, 0.6651], ["O", 0.2445, 0.5725, 0.6034], ["O", 0.0441, 0.8937, 0.7648], ["O", 0.3936, 0.4632, 0.4512], ["O", 0.0624, 0.3855, 0.4698], ["O", 0.5447, 0.8347, 0.7763], ["O", 0.871, 0.3758, 0.8881], ["O", 0.3523, 0.7671, 0.4554], ["Ge", 0.6284, 0.5509, 0.7305], ["O", 0.215, 0.0381, 0.9507], ["O", 0.4039, 0.0287, 0.4677], ["Ge", 0.4882, 0.7233, 0.6863], ["O", 0.1602, 0.6351, 0.9877], ["O", 0.1096, 0.1836, 0.6496], ["O", 0.9179, 0.7526, 0.8823], ["O", 0.2609, 0.5912, 0.6853], ["O", 0.1047, 0.4995, 0.81], ["O", 0.1182, 0.7878, 0.8328], ["O", 0.3456, 0.0927, 0.5475], ["Ge", 0.6204, 0.8355, 0.9359], ["O", 0.8955, 0.4436, 0.4313], ["O", 0.7298, 0.0407, 0.5982], ["O", 0.569, 0.782, 0.4886], ["O", 0.1325, 0.1381, 0.4378], ["O", 0.228, 0.4839, 0.9406], ["Ge", 0.7772, 0.477, 0.9055], ["O", 0.1294, 0.3688, 0.5801], ["O", 0.4734, 0.3558, 0.8286], ["Ge", 0.251, 0.2095, 0.6606], ["O", 0.5801, 0.7308, 0.9687], ["Ge", 0.1832, 0.4655, 0.6877], ["O", 0.4078, 0.6319, 0.5223], ["Ge", 0.9489, 0.6813, 0.9242], ["Ge", 0.4476, 0.9531, 0.8738], ["Ge", 0.6924, 0.371, 0.5229], ["O", 0.9441, 0.9554, 0.4496], ["Ge", 0.6673, 0.108, 0.5018], ["O", 0.5895, 0.2045, 0.9737], ["Ge", 0.3676, 0.0621, 0.5958], ["O", 0.6882, 0.7602, 0.8993], ["O", 0.7638, 0.6201, 0.6151], ["Ge", 0.4062, 0.5908, 0.8863], ["O", 0.628, 0.7556, 0.6712], ["O", 0.1619, 0.8102, 0.5642], ["Ge", 0.1551, 0.8103, 0.7851], ["O", 0.6279, 0.108, 0.4538], ["O", 0.7373, 0.4263, 0.5671], ["O", 0.5763, 0.2542, 0.8924], ["O", 0.0724, 0.4901, 0.6529], ["O", 0.8627, 0.4135, 0.6448]]}, "structure_after_r2scan": {"lattice_angstrom": [[11.771, 0.0, 0.0], [0.0, 11.771, 0.0], [0.0, 0.0, 35.079]], "sites_fractional": [["Al", 0.9826, 0.0765, 0.4296], ["In", 0.2546, 0.2409, 0.4124], ["Al", 0.0032, 0.5065, 0.4055], ["In", 0.2292, 0.7352, 0.4144], ["Al", 0.505, 0.0338, 0.4333], ["In", 0.7891, 0.2886, 0.4203], ["Al", 0.498, 0.5142, 0.4245], ["In", 0.7104, 0.719, 0.4208], ["As", 0.1209, 0.3699, 0.3718], ["As", 0.4025, 0.1231, 0.3782], ["As", 0.104, 0.8851, 0.381], ["As", 0.3855, 0.6244, 0.376], ["As", 0.6112, 0.3753, 0.3826], ["As", 0.8784, 0.1364, 0.3736], ["As", 0.6001, 0.8825, 0.386], ["As", 0.8772, 0.6433, 0.375], ["Al", 1.0, 0.2497, 0.3329], ["In", 0.2493, 0.9945, 0.338], ["Al", 0.0048, 0.76, 0.3356], ["In", 0.2549, 0.5034, 0.3336], ["Al", 0.5074, 0.2546, 0.3362], ["In", 0.7423, 0.993, 0.3384], ["Al", 0.4988, 0.754, 0.3373], ["In", 0.7462, 0.4988, 0.3373], ["As", 0.1142, 0.125, 0.2936], ["As", 0.3858, 0.375, 0.2936], ["As", 0.1142, 0.625, 0.2936], ["As", 0.3858, 0.875, 0.2936], ["As", 0.6142, 0.125, 0.2936], ["As", 0.8858, 0.375, 0.2936], ["As", 0.6142, 0.625, 0.2936], ["As", 0.8858, 0.875, 0.2936], ["Al", 0.0, 0.0, 0.2517], ["In", 0.25, 0.25, 0.2517], ["Al", 0.0, 0.5, 0.2517], ["In", 0.25, 0.75, 0.2517], ["Al", 0.5, 0.0, 0.2517], ["In", 0.75, 0.25, 0.2517], ["Al", 0.5, 0.5, 0.2517], ["In", 0.75, 0.75, 0.2517], ["As", 0.1142, 0.375, 0.2097], ["As", 0.3858, 0.125, 0.2097], ["As", 0.1142, 0.875, 0.2097], ["As", 0.3858, 0.625, 0.2097], ["As", 0.6142, 0.375, 0.2097], ["As", 0.8858, 0.125, 0.2097], ["As", 0.6142, 0.875, 0.2097], ["As", 0.8858, 0.625, 0.2097], ["Al", 0.0, 0.25, 0.1678], ["In", 0.25, 0.0, 0.1678], ["Al", 0.0, 0.75, 0.1678], ["In", 0.25, 0.5, 0.1678], ["Al", 0.5, 0.25, 0.1678], ["In", 0.75, 0.0, 0.1678], ["Al", 0.5, 0.75, 0.1678], ["In", 0.75, 0.5, 0.1678], ["As", 0.1142, 0.125, 0.1258], ["As", 0.3858, 0.375, 0.1258], ["As", 0.1142, 0.625, 0.1258], ["As", 0.3858, 0.875, 0.1258], ["As", 0.6142, 0.125, 0.1258], ["As", 0.8858, 0.375, 0.1258], ["As", 0.6142, 0.625, 0.1258], ["As", 0.8858, 0.875, 0.1258], ["Al", 0.995, 0.9995, 0.0817], ["In", 0.2471, 0.249, 0.0832], ["Al", 0.0067, 0.4933, 0.0826], ["In", 0.2559, 0.743, 0.082], ["Al", 0.5004, 0.9985, 0.0858], ["In", 0.756, 0.2452, 0.0817], ["Al", 0.5043, 0.498, 0.0851], ["In", 0.7527, 0.7498, 0.0831], ["As", 0.1048, 0.3566, 0.038], ["As", 0.3905, 0.1248, 0.0449], ["As", 0.1171, 0.8749, 0.0429], ["As", 0.3882, 0.6079, 0.0424], ["As", 0.6216, 0.3822, 0.0438], ["As", 0.8824, 0.1177, 0.0348], ["As", 0.6098, 0.8761, 0.0451], ["As", 0.8986, 0.6316, 0.0439], ["Al", 0.9688, 0.2597, 0.9887], ["In", 0.2744, 0.9895, 0.002], ["Al", 0.0865, 0.7518, 0.9882], ["In", 0.2725, 0.454, 0.0025], ["Al", 0.4925, 0.2633, 0.005], ["In", 0.7136, 0.0171, 0.9978], ["Al", 0.4765, 0.7612, 0.0047], ["In", 0.7792, 0.4893, 0.0038], ["Ge", 0.6756, 0.5545, 0.5764], ["O", 0.0265, 0.9535, 0.6093], ["Ge", 0.0967, 0.337, 0.8255], ["O", 0.4735, 0.1378, 0.6914], ["O", 0.1193, 0.4348, 0.7339], ["O", 0.9928, 0.2641, 0.8014], ["O", 0.396, 0.6909, 0.6436], ["O", 0.4784, 0.452, 0.8999], ["Ge", 0.0834, 0.2261, 0.4759], ["O", 0.7825, 0.8024, 0.4865], ["O", 0.1651, 0.7848, 0.9445], ["Ge", 0.9932, 0.0917, 0.624], ["Ge", 0.0921, 0.5945, 0.4813], ["Ge", 0.3784, 0.1343, 0.7297], ["Ge", 0.6665, 0.7647, 0.7772], ["O", 0.7992, 0.8434, 0.6432], ["O", 0.0644, 0.5972, 0.9111], ["Ge", 0.0091, 0.2675, 0.5553], ["Ge", 0.6191, 0.1421, 0.6976], ["Ge", 0.8939, 0.9214, 0.7866], ["O", 0.9697, 0.8922, 0.5268], ["O", 0.5759, 0.4399, 0.5107], ["O", 0.6971, 0.5259, 0.8701], ["O", 0.6705, 0.3898, 0.94], ["Ge", 0.9177, 0.4171, 0.4837], ["O", 0.7738, 0.861, 0.7641], ["O", 0.8068, 0.3389, 0.7284], ["Ge", 0.8801, 0.1806, 0.8168], ["Ge", 0.8947, 0.2243, 0.9074], ["O", 0.2234, 0.2716, 0.8109], ["O", 0.3647, 0.8468, 0.9973], ["O", 0.3153, 0.4755, 0.7791], ["Ge", 0.8722, 0.9241, 0.4911], ["Ge", 0.0951, 0.4843, 0.6031], ["O", 0.2468, 0.3426, 0.6674], ["O", 0.2513, 0.1261, 0.7037], ["O", 0.8819, 0.0705, 0.656], ["O", 0.6518, 0.8282, 0.5652], ["O", 0.4865, 0.9827, 0.6048], ["O", 0.7916, 0.0318, 0.5115], ["O", 0.9352, 0.19, 0.4605], ["Ge", 0.4001, 0.8691, 0.7573], ["Ge", 0.2965, 0.4133, 0.488], ["O", 0.9062, 0.1459, 0.8643], ["O", 0.8887, 0.8959, 0.835], ["Ge", 0.4528, 0.3178, 0.8794], ["Ge", 0.2212, 0.3851, 0.8964], ["O", 0.5287, 0.5376, 0.583], ["O", 0.6086, 0.5954, 0.4399], ["O", 0.6958, 0.7053, 0.8209], ["Ge", 0.6453, 0.2414, 0.935], ["O", 0.7705, 0.1665, 0.9284], ["O", 0.9534, 0.561, 0.4955], ["O", 0.4735, 0.5873, 0.718], ["Ge", 0.6335, 0.6589, 0.8629], ["Ge", 0.3481, 0.336, 0.795], ["Ge", 0.3331, 0.985, 0.5095], ["O", 0.2619, 0.9545, 0.6184], ["O", 0.6402, 0.1767, 0.7457], ["Ge", 0.1097, 0.851, 0.519], ["O", 0.2465, 0.2792, 0.4721], ["Ge", 0.4678, 0.4975, 0.5385], ["Ge", 0.7481, 0.3642, 0.6831], ["Ge", 0.1472, 0.8691, 0.6073], ["O", 0.8263, 0.5618, 0.9385], ["O", 0.1475, 0.6602, 0.7621], ["O", 0.6718, 0.0092, 0.6843], ["O", 0.6091, 0.4194, 0.7643], ["O", 0.0901, 0.1845, 0.5242], ["O", 0.6638, 0.2214, 0.5295], ["O", 0.4836, 0.6485, 0.856], ["Ge", 0.7428, 0.714, 0.6561], ["Ge", 0.1725, 0.5185, 0.7724], ["Ge", 0.7043, 0.3008, 0.7635], ["O", 0.3793, 0.856, 0.5297], ["O", 0.0947, 0.3364, 0.8757], ["O", 0.1158, 0.7406, 0.4859], ["Ge", 0.4216, 0.7508, 0.4968], ["O", 0.7687, 0.3787, 0.48], ["Ge", 0.8928, 0.5357, 0.6398], ["Ge", 0.7631, 0.988, 0.6457], ["Ge", 0.676, 0.7654, 0.5204], ["O", 0.6608, 0.4848, 0.6875], ["O", 0.8623, 0.6386, 0.6749], ["O", 0.6963, 0.9349, 0.9479], ["O", 0.965, 0.5578, 0.5963], ["O", 0.758, 0.2658, 0.8079], ["O", 0.3932, 0.261, 0.7547], ["O", 0.4742, 0.8929, 0.9174], ["O", 0.1059, 0.5887, 0.431], ["Ge", 0.1914, 0.6196, 0.9368], ["O", 0.1516, 0.7598, 0.6412], ["O", 0.2746, 0.9104, 0.8803], ["Ge", 0.2533, 0.6516, 0.6424], ["O", 0.3187, 0.2724, 0.8953], ["O", 0.2054, 0.525, 0.5024], ["Ge", 0.1797, 0.9154, 0.9182], ["O", 0.5658, 0.0198, 0.5302], ["O", 0.9503, 0.7386, 0.9684], ["O", 0.8702, 0.3613, 0.9833], ["O", 0.8767, 0.0691, 0.7835], ["O", 0.4058, 0.0174, 0.7585], ["O", 0.9984, 0.2108, 0.9421], ["O", 0.6862, 0.6521, 0.7446], ["Ge", 0.6034, 0.9672, 0.5749], ["O", 0.333, 0.1725, 0.6226], ["O", 0.3613, 0.3958, 0.5333], ["O", 0.3268, 0.6514, 0.9174], ["O", 0.0455, 0.9241, 0.8953], ["O", 0.9088, 0.348, 0.5312], ["Ge", 0.9888, 0.8275, 0.8632], ["O", 0.9423, 0.1761, 0.5871], ["O", 0.1875, 0.9621, 0.4994], ["O", 0.2782, 0.4876, 0.8631], ["O", 0.394, 0.3452, 0.9834], ["O", 0.3988, 0.8174, 0.7101], ["O", 0.7132, 0.6299, 0.5355], ["O", 0.2753, 0.8425, 0.7832], ["O", 0.675, 0.2454, 0.6668], ["O", 0.223, 0.5584, 0.6038], ["O", 0.0253, 0.8733, 0.767], ["O", 0.3889, 0.4507, 0.4511], ["O", 0.0598, 0.3738, 0.4744], ["O", 0.5267, 0.8181, 0.7777], ["O", 0.8586, 0.3611, 0.8892], ["O", 0.3499, 0.7635, 0.4552], ["Ge", 0.607, 0.5327, 0.7315], ["O", 0.1967, 0.022, 0.951], ["O", 0.4004, 0.0237, 0.4679], ["Ge", 0.4683, 0.7051, 0.6871], ["O", 0.1619, 0.6186, 0.9866], ["O", 0.0958, 0.1695, 0.6475], ["O", 0.8988, 0.7291, 0.885], ["O", 0.2393, 0.5778, 0.6854], ["O", 0.0868, 0.4783, 0.8103], ["O", 0.0972, 0.7653, 0.8347], ["O", 0.3323, 0.0809, 0.5483], ["Ge", 0.6005, 0.8314, 0.9344], ["O", 0.8993, 0.4307, 0.4304], ["O", 0.713, 0.0305, 0.601], ["O", 0.5656, 0.7847, 0.4883], ["O", 0.1255, 0.1298, 0.438], ["O", 0.216, 0.4587, 0.9397], ["Ge", 0.7637, 0.459, 0.9082], ["O", 0.1076, 0.3573, 0.5797], ["O", 0.4568, 0.3257, 0.8289], ["Ge", 0.2363, 0.1949, 0.6596], ["O", 0.5671, 0.7263, 0.9677], ["Ge", 0.166, 0.4494, 0.6878], ["O", 0.4141, 0.6235, 0.521], ["Ge", 0.9365, 0.6605, 0.927], ["Ge", 0.4232, 0.92, 0.8705], ["Ge", 0.6974, 0.3627, 0.5239], ["O", 0.9323, 0.9482, 0.4476], ["Ge", 0.6622, 0.0984, 0.5025], ["O", 0.5904, 0.1821, 0.9769], ["Ge", 0.3554, 0.048, 0.5961], ["O", 0.667, 0.7581, 0.8967], ["O", 0.7467, 0.6077, 0.6175], ["Ge", 0.393, 0.5643, 0.8838], ["O", 0.6075, 0.7408, 0.6723], ["O", 0.1555, 0.8007, 0.5634], ["Ge", 0.1356, 0.789, 0.7872], ["O", 0.6235, 0.1021, 0.4546], ["O", 0.7327, 0.4202, 0.5689], ["O", 0.5576, 0.2242, 0.8946], ["O", 0.0531, 0.4735, 0.6538], ["O", 0.8438, 0.3984, 0.6472]]}, "definitions": "The barrier for holes is the channel's valence edge less the insulator's, and that for electrons is the insulator's conduction edge less the channel's. By our own rule, the glass's valence edge passes over one filled level for every 20 anions, which in oxides usually puts it 0.2 to 0.7 eV under the highest, and with nitrogen can put it further. Its conduction edge passes over up to as many empty levels that are spread over fewer than ten atoms.", "run_times": ["r²SCAN and HSE06 on the channel's crystal in our DFT code (8 atoms): 322 s on 16 vCPUs (Intel Xeon).", "melt, quench and vibrations of the glass with PET-MAD, 6 runs (114 atoms): 2,234 to 2,953 s each on 4 vCPUs (AMD EPYC).", "r²SCAN relaxation of the glass in our DFT code, 6 runs (114 atoms): 148 to 634 s each on 16 vCPUs (AMD EPYC, Intel Xeon).", "levels of the glass in our DFT code, once with HSE06 and twice with dielectric-dependent PBE0, 6 runs (114 atoms): 408 to 4,064 s each on 16 vCPUs (AMD EPYC, Intel Xeon).", "melt and quench of the insulator on the channel with PET-MAD, 10 runs (256 atoms): 1,246 to 1,752 s each on 16 vCPUs (AMD EPYC, Intel Xeon).", "r²SCAN relaxation of the stack in our DFT code, 10 runs (256 atoms): 335 to 808 s each on 16 vCPUs (AMD EPYC, Intel Xeon)."]}